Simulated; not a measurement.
{"material": "amorphous SiO₂/largely crystalline HfO₂ with an oxide layer of 50% Ba and 50% Mg", "family": "dipole layers between amorphous silica and largely crystalline hafnia", "design": {"dopant": "Ba", "codopant": "Mg", "share": 50}, "added_cations_1e14_per_cm2": {"Ba": 3.63, "Mg": 3.63}, "method": "Learned potentials made this structure. NEP89 quenched the two films, and PET-MAD relaxed them, and then, with every mass set to 25 u, melted the middle of the stack at 5000 K, held it at 3200 K for 4.5 ps, cooled it to 1400 K in 9 ps and then to 100 K, and relaxed it. r²SCAN at 500 eV (PAW, Γ point, dipole correction) then relaxed it for up to 12 steps, towards 0.12 eV/Å. Atoms tagged 0 stayed where the potentials put them, and those tagged 2 moved as one body. The undoped stacks' and crystalline oxides' values were calculated beforehand in the DFT code, with the same PAW files. A threshold shift is the vacuum step of a blank, which is the same stack with a layer of HfO₂, less this stack's.", "check_against_measurements": "This method missed its check: for six elements, differences between mean shifts were 0.32 V off, where 0.25 was allowed and predicting no change gives 0.44. That supports a large change's direction, and not its size. The other quantities are unchecked. No measured shift was compared for Ba.", "limits": "There is no silicon channel, gate metal or fixed charge, and the layer was put at the interface by hand. The potentials have no explicit long-range electrostatics. PET-MAD's energies favour large dipoles more than r²SCAN's do, so it probably exaggerates differences between layers. The slab's free faces can set its gap. The melt's height is fixed by an assumed volume for each oxide, which the added thickness mostly repeats.", "note": "This is one small glass. Its step scatters from glass to glass by 0.6 to 1.2 V, depending on the layer, so only the mean of many is a prediction. A state's shares are as the DFT code divides it among the atoms, and another division would give other shares.", "zero_of_the_shifts": "The blank only adds HfO₂ to HfO₂, which should shift nothing, yet its vacuum step lies 0.26 ± 0.05 V from that of the stack with no layer, for an unknown cause. So the zero of these shifts is unsure by about that much, and those from the blank were mostly more negative than the measured ones.", "threshold_shift_of_all_cells_V": {"mean": -0.983, "standard_error": 0.074, "cells": 128, "mean_from_the_stack_with_no_layer": -0.718}, "r2SCAN": {"vacuum_step_hafnia_less_silica_eV": -0.377, "slab_gap_eV": 4.226, "highest_filled_state_shares": {"O": 0.95, "Si": 0.0, "Hf": 0.05, "Mg": 0.0, "Ba": 0.0}, "lowest_empty_state_shares": {"O": 0.67, "Si": 0.15, "Hf": 0.02, "Mg": 0.06, "Ba": 0.11}, "threshold_shift_V": -1.518, "largest_force_left_eV_per_angstrom": 0.23, "dopants": {"Ba": {"effective_coordination_number": 5.13, "oxygen_bond_angstrom": 2.685, "share_of_its_oxygens_on_Si": 0.48, "share_of_its_oxygens_on_Hf": 0.62}, "Mg": {"effective_coordination_number": 4.03, "oxygen_bond_angstrom": 2.004, "share_of_its_oxygens_on_Si": 0.5, "share_of_its_oxygens_on_Hf": 0.64}}, "Si_O_Si_bridges": 43, "oxygens_on_one_Si": 10, "O_O_bonds": 0}, "structure_from_the_learned_potentials": {"cell_angstrom": [10.5, 10.5, 29.0], "elements": "O O O O Si Si O Si Si Si Si O O Si O O O O Si O O O Si O O O Si Si O Si Si Si Si O O O O Si O O O Si O Si O O O O Si O O O O O O Si Si O Si O O O O O Si O O O O Si O O Hf O O O O O O O O O O O O O O Hf O Hf O Hf O O Hf O O O O O Hf Hf O Hf O O O O O Hf O Hf Hf Hf O Hf O Hf O Hf O O O O O O Hf Hf Hf O Hf O O O Hf Hf Hf O O O O Hf Hf O O Mg Ba Mg Mg Ba O O O O Mg Ba Ba O O O", "tags": "1110011010111111010010010010010001010111011110111000001101001110101001011121111211222112221122121211212122222221122212121212111222121121211211121111111111111111", "positions_angstrom": [[1.211, 4.357, 11.149], [0.83, 7.051, 12.735], [2.03, 4.512, 13.742], [1.158, 9.436, 7.36], [10.282, 9.322, 8.167], [7.576, 6.214, 14.625], [3.405, 0.385, 12.648], [3.871, 9.848, 6.675], [2.154, 3.815, 12.347], [7.702, 5.45, 6.626], [3.763, 0.246, 9.524], [3.228, 6.097, 11.526], [1.111, 6.825, 10.221], [9.98, 7.759, 13.341], [5.063, 8.83, 13.06], [1.675, 2.262, 12.49], [6.388, 6.367, 6.427], [2.69, 8.575, 11.704], [8.786, 3.986, 9.019], [4.925, 8.612, 6.505], [10.153, 4.819, 9.189], [4.45, 1.598, 8.996], [5.206, 7.167, 7.188], [8.874, 0.818, 11.202], [5.641, 7.363, 8.753], [8.546, 9.056, 5.587], [4.99, 8.175, 14.612], [4.771, 2.083, 7.483], [7.656, 3.997, 5.892], [1.065, 5.24, 9.804], [1.164, 9.407, 5.749], [3.706, 4.853, 8.083], [9.131, 0.048, 5.99], [4.601, 4.77, 9.461], [3.899, 6.18, 7.147], [8.331, 3.369, 10.449], [9.299, 10.493, 7.619], [7.876, 2.129, 11.489], [8.141, 2.57, 13.076], [6.208, 7.078, 14.575], [9.624, 7.906, 7.706], [9.87, 10.053, 11.282], [3.587, 7.453, 14.823], [7.122, 3.054, 14.314], [4.654, 9.911, 10.62], [0.422, 7.996, 5.341], [2.396, 0.743, 10.292], [5.812, 5.47, 11.697], [4.446, 5.058, 11.068], [3.931, 3.467, 7.251], [6.352, 2.299, 7.351], [4.395, 0.877, 6.44], [0.125, 0.099, 5.283], [2.744, 9.601, 5.49], [5.862, 4.338, 17.662], [2.001, 0.844, 11.86], [9.46, 7.758, 6.07], [9.329, 8.792, 12.194], [7.792, 2.586, 6.697], [8.871, 6.288, 5.85], [7.208, 4.689, 14.29], [6.359, 1.76, 11.321], [8.726, 6.7, 13.527], [8.246, 1.367, 5.708], [4.014, 9.439, 12.035], [8.867, 2.793, 7.908], [0.695, 10.458, 12.142], [2.251, 5.004, 8.782], [7.91, 5.144, 8.232], [1.976, 7.126, 11.578], [3.472, 9.816, 8.263], [10.26, 9.486, 9.796], [2.042, 2.502, 18.07], [1.824, 2.543, 16.167], [1.534, 9.528, 23.714], [5.678, 9.525, 19.313], [8.406, 9.553, 20.128], [8.351, 4.233, 18.065], [5.718, 5.994, 19.716], [6.777, 6.03, 23.717], [3.234, 9.545, 20.048], [0.225, 8.363, 17.726], [1.849, 7.778, 21.897], [9.592, 9.533, 23.664], [9.588, 6.037, 23.672], [5.699, 0.874, 17.382], [0.615, 1.013, 18.335], [5.629, 0.78, 23.286], [4.379, 4.288, 21.704], [8.221, 6.034, 22.195], [3.239, 0.749, 18.119], [4.541, 7.763, 19.473], [4.379, 0.781, 21.699], [7.104, 4.282, 21.901], [7.1, 6.027, 18.216], [7.104, 0.782, 21.901], [3.231, 5.947, 20.039], [4.335, 6.04, 23.662], [8.352, 6.04, 19.998], [1.549, 6.063, 16.449], [5.633, 4.282, 23.289], [4.668, 0.767, 19.553], [7.103, 7.782, 21.904], [4.634, 4.228, 19.505], [1.852, 0.78, 21.897], [9.631, 0.782, 21.711], [9.591, 2.532, 23.666], [6.778, 9.532, 23.717], [1.849, 4.284, 21.891], [2.967, 9.53, 22.181], [4.336, 9.533, 23.654], [9.536, 0.652, 19.614], [1.818, 9.584, 18.426], [0.386, 0.78, 23.292], [9.63, 4.284, 21.712], [5.628, 7.781, 23.29], [0.426, 9.536, 19.929], [0.387, 4.281, 23.293], [8.11, 9.439, 16.02], [0.384, 7.779, 23.295], [0.322, 6.217, 19.566], [1.533, 6.027, 23.715], [8.263, 0.868, 18.041], [1.534, 2.534, 23.708], [5.702, 7.527, 17.685], [3.25, 2.556, 20.002], [7.054, 2.492, 17.72], [2.969, 6.032, 22.184], [8.219, 9.532, 22.193], [4.336, 2.533, 23.653], [9.602, 4.411, 19.608], [6.778, 2.532, 23.713], [5.572, 2.658, 14.148], [3.242, 4.301, 18.0], [8.221, 2.532, 22.192], [9.654, 7.948, 19.553], [2.968, 2.533, 22.179], [5.847, 2.48, 19.503], [8.846, 2.544, 20.094], [9.631, 7.779, 21.711], [0.693, 3.971, 18.469], [1.907, 5.893, 18.398], [6.688, 9.429, 17.338], [4.378, 7.78, 21.701], [8.155, 7.854, 18.162], [4.904, 2.121, 12.441], [0.049, 4.35, 15.442], [3.91, 0.181, 16.351], [9.267, 7.937, 16.455], [10.139, 0.473, 15.792], [2.896, 7.754, 18.231], [10.449, 8.295, 14.785], [3.745, 3.658, 11.781], [8.249, 6.261, 16.087], [1.863, 7.904, 15.737], [7.214, 7.087, 10.457], [4.01, 4.837, 15.43], [7.752, 2.558, 15.732], [5.249, 9.37, 15.692], [2.13, 9.766, 16.344]]}, "structure_after_r2SCAN": {"cell_angstrom": [10.5, 10.5, 29.0], "elements": "O O O O Si Si O Si Si Si Si O O Si O O O O Si O O O Si O O O Si Si O Si Si Si Si O O O O Si O O O Si O Si O O O O Si O O O O O O Si Si O Si O O O O O Si O O O O Si O O Hf O O O O O O O O O O O O O O Hf O Hf O Hf O O Hf O O O O O Hf Hf O Hf O O O O O Hf O Hf Hf Hf O Hf O Hf O Hf O O O O O O Hf Hf Hf O Hf O O O Hf Hf Hf O O O O Hf Hf O O Mg Ba Mg Mg Ba O O O O Mg Ba Ba O O O", "tags": "1110011010111111010010010010010001010111011110111000001101001110101001011121111211222112221122121211212122222221122212121212111222121121211211121111111111111111", "positions_angstrom": [[1.25, 4.376, 11.119], [0.95, 7.041, 12.575], [2.11, 4.56, 13.673], [1.158, 9.436, 7.36], [10.282, 9.322, 8.167], [7.75, 6.295, 14.43], [3.49, 0.391, 12.621], [3.871, 9.848, 6.675], [2.21, 3.832, 12.302], [7.702, 5.45, 6.626], [3.781, 0.248, 9.508], [3.326, 6.119, 11.388], [1.186, 6.865, 10.11], [10.12, 7.771, 13.161], [5.274, 8.915, 12.892], [1.744, 2.276, 12.465], [6.388, 6.367, 6.427], [2.806, 8.601, 11.621], [8.786, 3.986, 9.019], [4.925, 8.612, 6.505], [10.154, 4.826, 9.184], [4.45, 1.598, 8.996], [5.206, 7.167, 7.188], [8.978, 0.855, 11.13], [5.641, 7.363, 8.753], [8.546, 9.056, 5.587], [5.226, 8.34, 14.483], [4.771, 2.083, 7.483], [7.656, 3.997, 5.892], [1.064, 5.263, 9.782], [1.164, 9.407, 5.749], [3.706, 4.853, 8.083], [9.131, 0.048, 5.99], [4.65, 4.738, 9.413], [3.899, 6.18, 7.147], [8.345, 3.388, 10.433], [9.299, 10.493, 7.619], [7.956, 2.132, 11.451], [8.306, 2.624, 12.986], [6.446, 7.236, 14.386], [9.624, 7.906, 7.706], [9.956, 10.092, 11.234], [3.836, 7.594, 14.651], [7.34, 3.12, 14.246], [4.737, 9.948, 10.549], [0.422, 7.996, 5.341], [2.428, 0.739, 10.288], [5.882, 5.443, 11.657], [4.52, 5.046, 11.008], [3.931, 3.467, 7.251], [6.352, 2.299, 7.351], [4.395, 0.877, 6.44], [0.125, 0.099, 5.283], [2.744, 9.601, 5.49], [6.35, 4.465, 17.472], [2.075, 0.852, 11.858], [9.46, 7.758, 6.07], [9.4, 8.806, 12.074], [7.792, 2.586, 6.697], [8.871, 6.288, 5.85], [7.299, 4.772, 14.179], [6.453, 1.709, 11.299], [8.9, 6.672, 13.298], [8.246, 1.367, 5.708], [4.125, 9.472, 11.963], [8.867, 2.793, 7.908], [0.76, 10.475, 12.139], [2.251, 5.004, 8.782], [7.91, 5.144, 8.232], [2.095, 7.158, 11.441], [3.472, 9.816, 8.263], [10.365, 9.52, 9.769], [2.593, 2.639, 17.758], [2.933, 2.479, 15.857], [1.987, 9.7, 23.353], [6.126, 9.659, 19.03], [8.873, 9.734, 19.778], [8.88, 4.478, 17.681], [6.145, 6.198, 19.43], [7.23, 6.201, 23.356], [3.673, 9.68, 19.698], [0.576, 8.527, 17.366], [2.302, 7.949, 21.536], [10.045, 9.704, 23.303], [10.041, 6.209, 23.31], [6.201, 1.107, 17.267], [1.073, 1.236, 17.959], [6.082, 0.952, 22.924], [4.832, 4.459, 21.343], [8.674, 6.205, 21.834], [3.68, 0.816, 17.802], [4.925, 7.935, 19.128], [4.832, 0.952, 21.338], [7.558, 4.454, 21.54], [7.503, 6.223, 17.928], [7.557, 0.953, 21.54], [3.663, 6.132, 19.69], [4.788, 6.212, 23.301], [8.801, 6.199, 19.653], [1.811, 6.182, 16.159], [6.086, 4.453, 22.927], [5.133, 0.903, 19.203], [7.556, 7.953, 21.542], [5.088, 4.422, 19.191], [2.305, 0.952, 21.536], [10.084, 0.953, 21.35], [10.044, 2.703, 23.304], [7.231, 9.703, 23.356], [2.302, 4.456, 21.53], [3.42, 9.701, 21.82], [4.789, 9.704, 23.293], [10.015, 0.812, 19.252], [2.236, 9.749, 18.05], [0.839, 0.951, 22.931], [10.083, 4.456, 21.351], [6.082, 7.952, 22.928], [0.878, 9.706, 19.557], [0.84, 4.452, 22.931], [8.372, 9.578, 15.65], [0.837, 7.95, 22.934], [0.754, 6.366, 19.219], [1.986, 6.198, 23.354], [8.762, 0.93, 17.678], [1.987, 2.705, 23.347], [6.073, 7.692, 17.356], [3.682, 2.711, 19.61], [7.594, 2.659, 17.683], [3.422, 6.203, 21.822], [8.672, 9.703, 21.832], [4.789, 2.704, 23.292], [10.082, 4.595, 19.252], [7.231, 2.703, 23.351], [5.808, 2.646, 14.108], [3.693, 4.503, 17.671], [8.674, 2.703, 21.83], [10.075, 8.117, 19.2], [3.421, 2.704, 21.818], [6.289, 2.666, 19.328], [9.159, 2.716, 19.624], [10.084, 7.95, 21.35], [1.144, 4.088, 18.064], [2.33, 6.035, 18.056], [7.018, 9.651, 17.037], [4.831, 7.952, 21.34], [8.521, 8.049, 17.873], [5.036, 2.164, 12.429], [0.131, 4.548, 15.4], [4.012, 0.611, 15.864], [9.532, 8.105, 16.176], [10.376, 0.586, 15.46], [3.266, 7.912, 17.853], [10.647, 8.368, 14.544], [3.81, 3.668, 11.747], [8.51, 6.409, 15.839], [2.1, 8.042, 15.516], [7.178, 7.232, 10.526], [4.275, 4.89, 15.11], [8.124, 2.714, 15.599], [5.481, 9.618, 15.465], [2.365, 9.959, 15.971]]}, "run_times": ["melt and quench of 2 cells with the learned potential PET-MAD, 64 runs (160 atoms): 2,010 to 4,848 s each on 4 vCPUs (AMD EPYC, Intel Xeon).", "r²SCAN relaxation, 128 runs (160 atoms): 110 to 1,041 s each on 16 vCPUs (AMD EPYC, Intel Xeon).", "HSE06 single point, 4 runs (160 atoms): 398 to 559 s each on 16 vCPUs (AMD EPYC)."]}